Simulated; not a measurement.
{"reaction": "[Ru(H₂O)₆]³⁺ + C₂O₄²⁻ ⇌ [Ru(C₂O₄)(H₂O)₄]⁺ + 2 H₂O", "what": "Binding of C₂O₄²⁻, to give Ru(III) with 1 × oxalate, at a net charge of +1", "ligand": {"name": "oxalate", "as_a_neutral_molecule": "C₂H₂O₄", "SMILES_without_its_movable_protons,_and_with_its_donors_numbered": "[O-:1]C(=[O:2])C([O-:3])=[O:4]"}, "about": "An equilibrium in water at 25 °C and infinite dilution, of the sort that decides what wet etches, cleans and polishes dissolve and keep in solution. A complex here has one central atom, and is given in its lowest form found, with whatever number of bound waters that has. Ions and ligands are crossed to fill series, so many of these species would really precipitate, polymerise or react further, or form too slowly to be seen, and none of that is considered.", "series": ["Binding of C₂O₄²⁻, to give M(III) with 1 × oxalate, at a net charge of +1", "Binding of L, with a charge of −2, to give Ru(III) with 1 × L, at a net charge of +1", "Binding of C₂O₄²⁻, to give Ru(III) with n × oxalate, at a net charge of +3 − 2n"], "method": {"solvent": "There are two models of the water, both inside a continuum. The fuller one gives each solute 12 explicit outer waters, beyond any that are bound to its centre. The other has no outer waters. The continuum has no hydrogen bonds, and hydrates small or highly charged ions too weakly, so without outer waters a reaction that neutralises charge is often too favourable by many powers of ten.", "structures": "The learned potential OrbMol-v2, with a cheap continuum and corrections from DFT, searched the number of bound waters, the donors, the protons' places, the shape and the conformation. The lowest forms were then relaxed in B3LYP-D4 by PySCF, in C-PCM water with SMD's radii, with def2-SVP on H to F, def2-TZVP on heavier atoms (less the main groups' f functions), and diffuse functions on N, chalcogens and halogens. They were ranked by their free energy in ωB97M-V, the main method, less 8 kJ/mol for each bound water, which is our estimate of its gain from outer waters. The lowest was given outer waters, as were any close second and any likely form with one or two more bound waters, which may last only among outer ones. The lowest of those was then taken, by that method and the potential's vibrations, or by DFT's own where those were in doubt. It's used in every method. The model with no outer waters uses the form from which that cluster was begun, which needn't be its own lowest. Except under its clusters, a species is described below as it is with no outer waters.", "outer_waters": "The learned potential searched about 250 arrangements of the outer waters on that form, and B3LYP-D4 relaxed the whole of the likeliest cluster in which the solute keeps its protons and ligands. Its vibrations are from one-sided differences of DFT's forces, less the potential's estimate of their anharmonic error. A solute X has the chemical potential of X(H₂O)₁₂, less that of (H₂O)₁₂ at a twelfth of the liquid's concentration. One minimum so stands for the liquid's many arrangements. Bound waters may come off as it relaxes, which leaves more than 12 outer ones, and those further ones are subtracted at water's own chemical potential. The solute's conformation isn't searched again among the waters, so it may keep an inner hydrogen bond that they would really open. A free ligand, or an ion with only water's ligands, usually has the mean of two or three independent searches. Any CCSD(T) value with outer waters is ωB97M-V's, plus what CCSD(T) changes in the reaction without them, in which each proton is for this counted as H₃O⁺ less H₂O. There is none if a species has another form among the waters.", "free_energies": "All methods share the terms for nuclear motion: a rigid rotor with B3LYP-D4's unscaled harmonic vibrations, from differences of its forces, with Grimme's free-rotor entropy for modes under about 100 cm⁻¹. Small imaginary wavenumbers, which waters' nearly free turns often give, count as real. The terms include the spin's multiplicity and the symmetry number, which for a complex and its clusters is that of its donors on the nearest ideal polyhedron, halved if it's chiral and its ligand isn't. A linear complex has the whole molecule's, if that is larger. Other forms, conformers and orbital degeneracy aren't counted. Solutes are at 1 mol/L, and water is the pure liquid.", "energies": "Final energies are single points by PySCF, in the def2-TZVPD basis with density fitting, in SMD's continuum of water at 25 °C, with SMD18's radii for Br and I and at least 2 Å for each metal. Elements past Kr have def2's scalar-relativistic core potentials, and there is no other relativity, no spin–orbit coupling and no counterpoise correction. The second continuum is C-PCM, with 1.2 times the van der Waals radii (1.32 Å for H, and at least 2.4 Å for metals) and no surface tensions. The values in a vacuum are on the same structures. There most ions with two or more negative charges don't bind their last electrons, which only the basis holds in. Open shells are unrestricted. Several fillings of the centre's open shell were tried where its levels lie close.", "water": "With outer waters, a water molecule's chemical potential is the step from (H₂O)₁₂ to (H₂O)₁₃, by the means of about 16 searches of each. Without them, it's that of one molecule in the continuum, at 55.34 mol/L.", "properties": "Charges, spins and Wiberg's bond orders are of ωB97M-V's orbitals in SMD, in intrinsic atomic orbitals that are built on the free atoms' Hartree–Fock orbitals. The frontier levels are that calculation's too, where the lowest empty one is often a diffuse state, and the dipole is about the centre of mass.", "tests": "Of 464 species that were searched again with twice the starts, 13 came out over 14 kJ/mol lower with outer waters, which is 2.5 powers of ten in a constant, and 13 as much higher. The largest fall was 25 kJ/mol. Of 925 searches of outer waters on ions that had several, 1 ended over 25 kJ/mol above their middle one, or the lower of two. Such a stray is left out, but wouldn't be noticed in a complex with a ligand, which nearly always has only one. In 189 reactions with no outer waters, ωB97M-V/def2-QZVPPD was 2.9 kJ/mol from the main method on average (4.2% of their free energies' mean size). In 189 reactions with no outer waters, ωB97M-V by Psi4 was 0.9 kJ/mol from the main method on average (1.3% of their free energies' mean size).", "runs": "The runs below include those on rival forms, whose warnings needn't apply to the forms that are used."}, "results": [{"model": "with 12 outer waters", "equation": "[Ru(H₂O)₆]³⁺ + C₂O₄²⁻ ⇌ [Ru(C₂O₄)(H₂O)₄]⁺ + 2 H₂O", "known_error": "Against 553 binding constants that were measured, or follow from measured constants, ωB97M-V's values with 12 outer waters were 2.5 powers of ten off on average (50% of their mean size), with a mean error of +1.8. The other methods' average misses were: PBE0-D3(BJ) 3.3, r²SCAN-D4 2.9, CCSD(T) 2.5 (on 131). Between like-charged cases that differ only in the ion or the ligand, the 2741 changes were off by 67% of their measured mean size, and 92% of the 1754 of a power of ten or more had the right sign. Within one oxidation state, the 2708 changes were off by 67% of their measured mean size, and 92% of the 1736 of a power of ten or more had the right sign. The check of ωB97M-V, whose marks were 2 powers of ten, 50% and 85%, was missed. For the 172 with a ligand that we class, like this one, as binding by two donors, the mean error was +2.3, with a standard deviation of 1.8. For the 22 with this case's charges, the mean error was +1.6, with a standard deviation of 1.7. For the 9 with this ligand, the mean error was +1.9, with a standard deviation of 1.5. Too few have this ion to give an error for those.", "scatter": "Independent searches of one solute's outer waters scatter by about 6 kJ/mol, which here is a standard deviation of about 1.3 in the value.", "log₁₀ K of binding": {"ωB97M-V": 12.3, "PBE0-D3(BJ)": 13.9, "r²SCAN-D4": 13.9}, "agreement": "The 3 methods agree in sign, and span 1.6, or 13% of ωB97M-V's value. They share the structures and the model of the water, whose errors aren't in that spread."}, {"model": "with no outer waters", "equation": "[Ru(H₂O)₆]³⁺ + C₂O₄²⁻ ⇌ [Ru(C₂O₄)(H₂O)₄]⁺ + 2 H₂O", "known_error": "Against 553 binding constants that were measured, or follow from measured constants, ωB97M-V's values with no outer waters were 9.3 powers of ten off on average (185% of their mean size), with a mean error of +9.3. The other methods' average misses were: PBE0-D3(BJ) 10.0, r²SCAN-D4 10.1, LC-ωPBE-D3(BJ) 10.4, CCSD(T) 9.1 (on 188). Between like-charged cases that differ only in the ion or the ligand, the 2741 changes were off by 121% of their measured mean size, and 93% of the 1754 of a power of ten or more had the right sign. Within one oxidation state, the 2708 changes were off by 120% of their measured mean size, and 93% of the 1736 of a power of ten or more had the right sign. The check of ωB97M-V, whose marks were 2 powers of ten, 50% and 85%, was missed. For the 172 with a ligand that we class, like this one, as binding by two donors, the mean error was +9.8, with a standard deviation of 4.6. For the 22 with this case's charges, the mean error was +14.4, with a standard deviation of 6.3. For the 9 with this ligand, the mean error was +8.8, with a standard deviation of 1.9. Too few have this ion to give an error for those.", "log₁₀ K of binding": {"ωB97M-V": 26.6, "PBE0-D3(BJ)": 27.1, "r²SCAN-D4": 28.2, "LC-ωPBE-D3(BJ)": 26.4}, "agreement": "The 4 methods agree in sign, and span 1.8, or 7% of ωB97M-V's value. They share the structures and the model of the water, whose errors aren't in that spread.", "in_another_continuum": {"ωB97M-V in C-PCM": 40.3}}], "free_energy's_parts_kJ_per_mol": {"ωB97M-V energy in a vacuum": -2447.8, "ωB97M-V SMD solvation": 2320.1, "B3LYP-D4 nuclear motion, with spin and symmetry": -23.9, "total with no outer waters": -151.6, "ωB97M-V change to the model with outer waters": 81.2, "total with 12 outer waters": -70.4}, "species": [{"species": "[Ru(H₂O)₆]³⁺", "spin": "doublet", "spins_tried": ["doublet"], "ωB97M-V_⟨S²⟩": 0.752, "coordination_number": 6, "shape": "octahedral", "bonds_to_the_centre": [{"donor": "H₂O", "B3LYP-D4_lengths_Å": [2.025, 2.026, 2.033, 2.034, 2.084, 2.084], "ωB97M-V_bond_orders": [0.41, 0.41, 0.41, 0.41, 0.35, 0.35]}], "ωB97M-V_charges_e": {"Ru": 1.47, "H₂O, on average": 0.26}, "ωB97M-V_spin_on_the_centre": 0.92, "most_positive_proton": {"on": "O", "ωB97M-V_charge_e": 0.459, "B3LYP-D4_bond_length_Å": 0.975}, "ωB97M-V_levels_eV": {"highest filled": -10.667, "lowest empty": -1.834}, "ωB97M-V_dipole_D": 0.03, "ωB97M-V_SMD_solvation_energy_kJ_per_mol": -1990.6, "B3LYP-D4_zero_point_energy_kJ_per_mol": 409.2, "symmetry_number": 24, "searched": {"relaxations by the learned potential": 396, "constitutions ranked by DFT": 6, "forms that DFT began to relax": 10}, "its_clusters_with_outer_waters": [{"hydrogen_bonds_given_to_the_outer_waters": 12, "hydrogen_bonds_taken_from_them": 2, "ωB97M-V_charge_on_them_e": 0.99, "B3LYP-D4_bonds_to_the_centre_Å": {"H₂O": [2.018, 2.02, 2.039, 2.05, 2.105, 2.11]}, "ωB97M-V_chemical_potential_less_that_with_no_outer_waters_kJ_per_mol": -108.7}, {"hydrogen_bonds_given_to_the_outer_waters": 12, "hydrogen_bonds_taken_from_them": 2, "ωB97M-V_charge_on_them_e": 0.98, "B3LYP-D4_bonds_to_the_centre_Å": {"H₂O": [2.026, 2.027, 2.041, 2.057, 2.096, 2.103]}, "ωB97M-V_chemical_potential_less_that_with_no_outer_waters_kJ_per_mol": -104.3}, {"hydrogen_bonds_given_to_the_outer_waters": 12, "hydrogen_bonds_taken_from_them": 2, "ωB97M-V_charge_on_them_e": 1.02, "B3LYP-D4_bonds_to_the_centre_Å": {"H₂O": [2.021, 2.027, 2.031, 2.058, 2.094, 2.121]}, "ωB97M-V_chemical_potential_less_that_with_no_outer_waters_kJ_per_mol": -104.6}]}, {"species": "C₂O₄²⁻", "spin": "singlet", "ωB97M-V_most_negative_donor's_charge_e": -0.78, "ωB97M-V_levels_eV": {"highest filled": -8.676, "lowest empty": 1.176}, "ωB97M-V_dipole_D": 0.0, "ωB97M-V_SMD_solvation_energy_kJ_per_mol": -932.7, "B3LYP-D4_zero_point_energy_kJ_per_mol": 61.3, "symmetry_number": 4, "searched": {"relaxations by the learned potential": 176, "constitutions ranked by DFT": 1, "forms that DFT began to relax": 2}, "its_clusters_with_outer_waters": [{"hydrogen_bonds_given_to_the_outer_waters": 0, "hydrogen_bonds_taken_from_them": 8, "ωB97M-V_charge_on_them_e": -0.58, "ωB97M-V_chemical_potential_less_that_with_no_outer_waters_kJ_per_mol": -24.8}, {"hydrogen_bonds_given_to_the_outer_waters": 0, "hydrogen_bonds_taken_from_them": 8, "ωB97M-V_charge_on_them_e": -0.53, "ωB97M-V_chemical_potential_less_that_with_no_outer_waters_kJ_per_mol": -19.6}, {"hydrogen_bonds_given_to_the_outer_waters": 0, "hydrogen_bonds_taken_from_them": 8, "ωB97M-V_charge_on_them_e": -0.59, "ωB97M-V_chemical_potential_less_that_with_no_outer_waters_kJ_per_mol": -25.5}]}, {"species": "[Ru(C₂O₄)(H₂O)₄]⁺", "spin": "doublet", "spins_tried": ["doublet"], "ωB97M-V_⟨S²⟩": 0.754, "coordination_number": 6, "shape": "octahedral", "opposite_each_other": ["H₂O and H₂O", "H₂O and carboxyl O of C₂O₄", "H₂O and carboxyl O of C₂O₄"], "bonds_to_the_centre": [{"donor": "carboxyl O of C₂O₄", "B3LYP-D4_lengths_Å": [2.002, 2.013], "ωB97M-V_bond_orders": [0.49, 0.47]}, {"donor": "H₂O", "B3LYP-D4_lengths_Å": [2.041, 2.043, 2.103, 2.109], "ωB97M-V_bond_orders": [0.39, 0.38, 0.31, 0.3]}], "ωB97M-V_charges_e": {"Ru": 1.41, "C₂O₄": -1.31, "H₂O, on average": 0.23}, "ωB97M-V_spin_on_the_centre": 0.94, "most_positive_proton": {"on": "O", "ωB97M-V_charge_e": 0.454, "B3LYP-D4_bond_length_Å": 0.974}, "ωB97M-V_levels_eV": {"highest filled": -9.705, "lowest empty": -1.227}, "ωB97M-V_dipole_D": 25.93, "ωB97M-V_SMD_solvation_energy_kJ_per_mol": -541.6, "B3LYP-D4_zero_point_energy_kJ_per_mol": 340.9, "symmetry_number": 2, "searched": {"relaxations by the learned potential": 880, "constitutions ranked by DFT": 56, "forms that DFT began to relax": 24}, "other_forms": [{"form": "[Ru(C₂HO₄)(OH)(H₂O)₄]⁺", "spin": "doublet", "shape": "octahedral", "donors": {"carboxyl O of C₂HO₄": 1, "OH": 1, "H₂O": 4}, "the_ligands'_movable_protons_are_on": {"carboxyl O": 1}, "free_energy_above_it_with_no_outer_waters_kJ_per_mol": {"ωB97M-V": 28.1, "PBE0-D3(BJ)": 26.9, "r²SCAN-D4": 21.7, "LC-ωPBE-D3(BJ)": 33.1}}], "B3LYP-D4_harmonic_wavenumbers_cm⁻¹": "73 77 99 105 132 154 168 175 178 207 215 229 250 257 333 348 360 404 408 424 430 477 504 522 531 552 569 598 751 778 812 827 846 852 912 1250 1378 1593 1594 1596 1643 1699 1729 3694 3699 3717 3720 3774 3777 3789 3794", "B3LYP-D4_atoms_Å": "Ru 0.000 0.000 0.000; O -0.987 -0.189 -1.743; C -2.051 0.547 -1.843; O -2.786 0.582 -2.821; C -2.348 1.421 -0.588; O -1.484 1.291 0.376; O -3.323 2.158 -0.547; O 1.117 1.498 -0.820; O 0.944 0.229 1.872; O -1.116 -1.528 0.771; O 1.498 -1.404 -0.460; H 0.635 2.286 -1.132; H 1.889 1.807 -0.313; H 0.829 1.105 2.281; H 1.899 0.042 1.901; H -2.082 -1.405 0.787; H -0.849 -1.880 1.639; H 1.689 -1.503 -1.409; H 2.358 -1.292 -0.020", "its_clusters_with_outer_waters": [{"hydrogen_bonds_given_to_the_outer_waters": 8, "hydrogen_bonds_taken_from_them": 4, "ωB97M-V_charge_on_them_e": 0.54, "B3LYP-D4_bonds_to_the_centre_Å": {"carboxyl O of C₂O₄": [2.0, 2.066], "H₂O": [2.016, 2.039, 2.059, 2.12]}, "ωB97M-V_chemical_potential_less_that_with_no_outer_waters_kJ_per_mol": -66.1}], "the_first_cluster's_B3LYP-D4_atoms_Å": "Ru 0.000 0.000 0.000; O -1.334 0.405 -1.525; C -2.274 1.216 -1.186; O -3.169 1.617 -1.928; C -2.218 1.683 0.301; O -1.332 1.080 1.028; O -2.966 2.558 0.725; O 0.956 1.704 -0.499; O 1.211 -0.292 1.715; O -1.035 -1.705 0.426; O 1.360 -1.117 -1.069; H 1.061 1.915 -1.470; H 1.743 2.051 0.035; H 1.219 0.531 2.279; H 2.147 -0.497 1.457; H -1.200 -2.303 -0.369; H -0.658 -2.240 1.178; H 1.472 -0.905 -2.043; H 2.253 -1.143 -0.642; O -2.645 1.060 -4.624; H -2.156 0.215 -4.573; H -2.926 1.214 -3.693; O 3.510 -1.014 0.548; H 3.977 -1.816 0.827; H 4.182 -0.288 0.534; O 1.276 2.164 -3.096; H 0.510 2.526 -3.628; H 2.032 2.736 -3.295; O -1.150 -1.260 -3.652; H -0.199 -1.133 -3.851; H -1.293 -0.625 -2.910; O -0.752 3.039 -4.602; H -1.209 3.808 -4.228; H -1.444 2.329 -4.653; O 1.173 2.000 3.089; H 0.342 2.536 3.012; H 1.395 1.984 4.032; O 2.845 2.683 0.978; H 2.423 2.489 1.844; H 3.673 2.156 0.941; O 0.134 -2.705 2.596; H 0.762 -3.434 2.473; H 0.674 -1.887 2.528; O 1.541 -0.478 -3.616; H 2.351 -0.705 -4.097; H 1.521 0.512 -3.544; O 5.167 1.148 0.633; H 5.666 1.389 -0.164; H 5.822 1.142 1.349; O -1.465 -3.189 -1.704; H -0.801 -3.892 -1.784; H -1.312 -2.595 -2.481; O -1.065 3.586 2.825; H -1.778 3.239 2.252; H -1.503 3.810 3.660"}], "run_times": ["a search by a learned potential (OrbMol-v2, with a cheap continuum), with single points by B3LYP-D4 in C-PCM water in PySCF, 4 runs (3 to 19 atoms): 18 to 195 s each on 8 vCPUs (AMD EPYC).", "relaxation of the likeliest forms by B3LYP-D4 in C-PCM water, in PySCF, 2 runs (19 atoms): 747 to 863 s each on 8 vCPUs (AMD EPYC).", "a search by a learned potential (OrbMol-v2, with a cheap continuum), with single points and forces by B3LYP-D4 in C-PCM water in PySCF (19 atoms): 160 s on 8 vCPUs (Intel Xeon).", "relaxation of the likeliest forms by B3LYP-D4 in C-PCM water, in PySCF, 2 runs (3 to 6 atoms): 17 to 27 s each on 4 vCPUs (AMD EPYC).", "vibrations by B3LYP-D4 in C-PCM water, in PySCF, 2 runs (3 to 6 atoms): 5 to 36 s each on 4 vCPUs (AMD EPYC).", "def2-TZVPD single points in PySCF, in four functionals in SMD water, and in ωB97M-V also in C-PCM and a vacuum, 14 runs (3 to 22 atoms): 11 to 1,852 s each on 4 vCPUs (AMD EPYC, Intel Xeon).", "vibrations by B3LYP-D4 in C-PCM water, in PySCF, 4 runs (19 to 22 atoms): 388 to 819 s each on 16 vCPUs (AMD EPYC, Intel Xeon).", "a search of outer waters by a learned potential (OrbMol-v2, with a cheap continuum), 7 runs (42 to 55 atoms): 415 to 1,458 s each on 32 vCPUs (AMD EPYC, Intel Xeon).", "relaxation with outer waters by B3LYP-D4 in C-PCM water, in PySCF, 6 runs (42 to 55 atoms): 591 to 2,362 s each on 16 vCPUs (AMD EPYC, Intel Xeon).", "vibrations with outer waters by B3LYP-D4 in C-PCM water, in PySCF, 16 runs (42 to 55 atoms): 1,340 to 2,338 s each on 32 vCPUs (AMD EPYC, Intel Xeon).", "def2-TZVPD single points in PySCF, in three functionals in SMD water, 6 runs (42 to 55 atoms): 539 to 2,246 s each on 16 vCPUs (AMD EPYC).", "a search by a learned potential (OrbMol-v2, with a cheap continuum), with single points by B3LYP-D4 in C-PCM water in PySCF, 2 runs (22 atoms): 331 to 410 s each on 16 vCPUs (AMD EPYC).", "relaxation of the likeliest forms by B3LYP-D4 in C-PCM water, in PySCF, 5 runs (22 atoms): 295 to 5,761 s each on 16 vCPUs (AMD EPYC, Intel Xeon).", "a search by a learned potential (OrbMol-v2, with a cheap continuum), with single points and forces by B3LYP-D4 in C-PCM water in PySCF, 2 runs (22 atoms): 660 to 788 s each on 16 vCPUs (AMD EPYC, Intel Xeon).", "relaxation with outer waters by B3LYP-D4 in C-PCM water, in PySCF (55 atoms): 1,442 s on 32 vCPUs (AMD EPYC).", "def2-TZVPD single points in PySCF, in three functionals in SMD water (55 atoms): 926 s on 32 vCPUs (AMD EPYC)."]}